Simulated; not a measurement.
{"formula": "Y4SnGeTe2", "space_group": "I-4m2", "property": "band gap", "method": {"name": "HSE06, without phonons or spin–orbit coupling, but for the values that name the coupling", "program": "dft", "known_error": "In our tests HSE06 closed several narrow gaps, of up to 0.3 eV, and an optical one of 0.75 eV. A zero can also be false where the real crystal has a lower symmetry."}, "notes": ["The calculation keeps the crystal's symmetry, so it could miss a gap that needs orbitals or charges to order, or atoms to pair."], "structure": {"cell": {"a": 6.098, "c": 12.277}, "sites": [["Y", "4e", 0, 0, 0.2454], ["Y", "4f", 0, 0.5, 0.0148], ["Sn", "2a", 0, 0, 0], ["Ge", "2c", 0, 0.5, 0.25], ["Te", "2b", 0, 0, 0.5], ["Te", "2d", 0, 0.5, 0.75]], "relaxed_in": "r²SCAN+rVV10", "starting_structure": "a calculated one from the Alexandria database"}, "values": {"band_gap_eV": 0.0, "band_gap_with_spin_orbit_eV": 0.0}, "ground_state": {"method": "r²SCAN+rVV10", "program": "dft", "energy_above_hull_meV_per_atom": 35, "band_gap_eV": 0.0, "band_gap_with_spin_orbit_eV": 0.0, "magnetic_order": "none"}, "notes_on_the_results": {"notes": ["The valence and conduction bands overlap, by at least 0.49 eV.", "When HSE06 is made self-consistent with spin–orbit coupling, any gap is still under 0.05 eV."]}, "run_times": {"this_property": ["HSE06 single point with band energies (8 atoms, 75 k-points, bands at 7 k-points): 26 s on 16 vCPUs (AMD EPYC).", "HSE06+SOC single point with band energies (8 atoms, 75 k-points, bands at 3 k-points): 2.5 min on 32 vCPUs (AMD EPYC).", "Together these used 85 vCPU-minutes."]}}